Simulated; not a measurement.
{"formula": "SrSc2O4", "space_group": "C2/c", "property": "spin–orbit splittings at the band edges", "method": {"name": "r²SCAN with spin–orbit coupling", "program": "dft", "known_error": "In our tests on 11 semiconductors with no atom heavier than tellurium, r²SCAN's split-off energies were typically 5% under the measured ones (in Carrier and Wei, arXiv:cond-mat/0403409), while its gaps are usually too narrow, and its spin splittings have had only one test against measurement (Sakano et al., arXiv:1205.3005)."}, "notes": ["The bands, and so the gap, were made self-consistent with spin–orbit coupling, with no atom moved.", "The crystal has an inversion, which with time reversal keeps every level twofold, so no band's spins are split.", "Coordinates of k are in the reciprocal axes of the conventional cell.", "The remaining notes are on the crystal's structure and ground state.", "The gap in r²SCAN is typically 20 to 30% too narrow, by our tests."], "caution": "The crystal's structure or ground state is in some doubt; see the notes after the results.", "values": {"r²SCAN_gap_without_the_coupling_eV": 4.6, "r²SCAN_gap_with_the_coupling_eV": 4.6, "valence_top_at": "zone-boundary point k = (0.5, 0.5, −0.5)", "conduction_bottom_at": "near k = (0, 0.37, 0)", "valence_spin_splitting_meV": 0, "valence_spin_splitting_coefficient_α_eV_Å": 0, "conduction_spin_splitting_meV": 0, "conduction_spin_splitting_coefficient_α_eV_Å": 0}, "structure": {"cell": {"a": 9.683, "b": 5.715, "c": 20.298, "beta": 90.32}, "sites": [["Sr", "4e", 0, 0.3787, 0.25], ["Sr", "8f", 0.1645, 0.1195, 0.6453], ["Sc", "8f", 0.0035, 0.3738, 0.4297], ["Sc", "8f", 0.1642, 0.1251, 0.947], ["Sc", "8f", 0.1688, 0.1229, 0.8054], ["O", "4a", 0, 0, 0], ["O", "4e", 0, 0.9498, 0.25], ["O", "8f", 0.0536, 0.336, 0.8756], ["O", "8f", 0.1242, 0.1467, 0.3796], ["O", "8f", 0.1521, 0.45, 0.9974], ["O", "8f", 0.1687, 0.3072, 0.1252], ["O", "8f", 0.2172, 0.3998, 0.7487]], "relaxed_in": "r²SCAN", "starting_structure": "a calculated one from the Alexandria database"}, "ground_state": {"method": "r²SCAN", "program": "dft", "energy_above_hull_meV_per_atom": 29, "magnetic_order": "none"}, "notes_on_the_results": {"notes": ["Without the coupling, neither edge is a threefold level that lies clear of the other bands, so no split-off energy is given.", "The remaining notes are on the crystal's structure and ground state.", "The crystal lies 29 meV per atom above another structure of this formula, one from the Materials Project in space group Pnma."]}, "run_times": {"this_property": ["r²SCAN+SOC single point with band energies (42 atoms, 16 k-points, with a search for the band edges over many further k-points): 44 s on 16 vCPUs (AMD EPYC)."]}}